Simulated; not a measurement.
{"formula": "TaNb4Si3", "space_group": "I4/mcm", "property": "optical response and colour of a metal", "method": {"name": "r²SCAN", "program": "dft", "known_error": "In our tests on 21 metals, its reflectance near 633 nm missed the measured one by 4 percentage points in the median, but by 19 to 28 in copper, TiN and AuAl₂, and in an earlier test by 38 in VN."}, "notes": ["The spectrum is that of independent particles, without local fields or spin–orbit coupling. The free electrons' damping isn't calculated, but taken as 0.1 eV. The transitions between bands are smeared by 0.1 eV, and their lifetimes, which would smooth peaks and dips, are left out.", "A reflectance is a flat surface's at normal incidence, and the colour is that of its mirror reflection in daylight. They and ε are means over polarisations. The film is free-standing and has that mean ε, and the sunlight is AM1.5G. The sphere is far smaller than the wavelength, and a value for a range is a mean over photon energy.", "The lowest plasmon is taken as the first energy at which ε₁ rises through zero with an ε₂ under 2, or under 5 if that zero is sharp. The strongest peak of energy loss can lie far higher. Over 8 eV ε₁ often grazes zero, so the plasmon can be many eV wide, and another zero could have counted. Its energy hasn't been tested against measurement."], "values": {"unscreened_plasma_energy_of_free_electrons_eV": 2.86, "least_unscreened_plasma_energy_over_polarisations_eV": 2.7, "polarisation_of_plasmon_and_onset": "none, as they are those of the mean ε", "lowest_plasmon_eV": 20.24, "interband_onset_eV": null, "reflectance_percent": {"450 nm": 50, "550 nm": 53, "633 nm": 55, "650 nm": 57}, "permittivity_at_633_nm": {"ε1": 1.6, "ε2": 24}, "interband_ε2": {"0.5 eV": 77, "0.75 eV": 53, "1 eV": 41, "1.25 eV": 32, "1.5 eV": 30, "2 eV": 23, "3 eV": 18, "5 eV": 12}, "colour_CIELAB": {"L*": 78, "a*": 0, "b*": 2, "C*": 2}, "sunlight_absorbed_by_an_opaque_piece_percent": 42, "daylight_through_a_10_nm_film_percent": 20, "width_of_hyperbolic_range_eV": 0.0, "absorption_of_a_small_sphere_in_water_um2_per_um3": {"400 to 700 nm": 12, "700 to 1350 nm": 4.3}, "mean_interband_ε2_from_800_to_2500_nm": 43}, "structure": {"cell": {"a": 10.019, "c": 5.095}, "sites": [["Ta", "4b", 0, 0.5, 0.25], ["Nb", "16k", 0.076, 0.2197, 0], ["Si", "4a", 0, 0, 0.25], ["Si", "8h", 0.1639, 0.6639, 0]], "relaxed_in": "r²SCAN", "starting_structure": "a calculated one from the Alexandria database"}, "ground_state": {"method": "r²SCAN", "program": "dft", "energy_above_hull_meV_per_atom": 53, "magnetic_order": "none"}, "notes_on_the_results": {"notes": ["The free electrons' plasma energy is 2.86 eV (2.9 across c and 2.7 along c). The mean ε₁ first rises through zero at 0.79 eV, but with an ε₂ of 52 that is too damped to count as a plasmon. The lowest zero that is sharp, or has little loss, is the plasmon at 20.24 eV.", "Up to 8 eV, the mean ε₂ of the transitions between bands has a local peak of 10 at 7.2 eV. It is already over 1 at 0.3 eV, the lowest energy that is looked at, so no onset is given. A clear window, in which it stays under 1 just above the plasmon, is looked for only where the plasmon lies under 5 eV.", "At 633 nm, by axis, ε is −0.35 + 25i across c and 5.5 + 22i along c. Depending on the polarisation, it reflects 57% across c and 51% along c, a contrast of 6 points.", "The absorption of a small sphere of it in water has no strong, clear peak between 0.5 and 5 eV, but rises to 44 μm² per μm³ by 5 eV. The sphere's plasmon needs ε₁ near −3.5 and a small ε₂.", "From 3.44 eV to 4.12 eV, ε₁ is negative for one polarisation and positive for another, and that is the widest of several such stretches. But to count as hyperbolic it has to be larger in size than ε₂ in both, and no such range is 0.05 eV wide. Within that stretch it comes nearest at 3.82 eV, where ε is 2.2 + 15i across c and −2.8 + 19i along c.", "The remaining notes are on the crystal's structure and ground state.", "The crystal lies 53 meV per atom above another structure of this formula, one from our own calculations in space group I4/mcm too but with its atoms arranged differently."]}, "run_times": {"this_property": ["r²SCAN single point with independent-particle optics (16 atoms, 320 k-points, 80-point k-mesh for the optics, 205 bands, k·p interpolation between the k-points): 86 s on 4 vCPUs (AMD EPYC)."]}}